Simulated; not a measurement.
{"formula": "Ge3P4", "space_group": "P-43m", "property": "second-order optical susceptibility", "method": {"name": "r²SCAN perturbation theory to third order, for the electrons at low frequency with the ions held", "program": "The DFT code, with our own scripts for the figures over directions", "known_error": "The error of these figures isn't known, since our tests against measurement counted no such run."}, "notes": ["The response has local fields but no excitons, and keeps r²SCAN's own gap, which is about 0.4 eV on its k-mesh, though a mesh can miss the band edges.", "A direction in square brackets is a lattice vector's."], "caution": "Some of these results are doubtful; see the notes after them.", "structure": {"cell": {"a": 5.226}, "sites": [["Ge", "3c", 0, 0.5, 0.5], ["P", "4e", 0.2228, 0.2228, 0.2228]], "relaxed_in": "r²SCAN", "starting_structure": "a calculated one from the Alexandria database"}, "values": {"powder_d_pm_per_V": null, "largest_d_with_pump_and_harmonic_polarised_alike_pm_per_V": null}, "ground_state": {"method": "r²SCAN", "program": "dft", "energy_above_hull_meV_per_atom": 45, "magnetic_order": "none"}, "notes_on_the_results": {"notes": ["This run failed a check, so its figures are only in these notes, as calculated, and aren't given as values. In r²SCAN the least direct gap is only 0.45 eV, under our limit of 0.7 eV, below which a response of third order depends strongly on the gap, and may not be converged.", "d = χ⁽²⁾/2 in pm/V, with x, y and z along a, b and c: d₁₄ = +248, and symmetry gives the rest.", "Kurtz and Perry's root mean square over orientations, as for a powder, is 210 pm/V. With the pump and its harmonic polarised alike, d reaches 287 pm/V, along [111].", "The electrons' refractive index at low frequency is 3.749. Miller's ratio, the powder's d over the cube of the mean susceptibility of 13.1, is 0.094 pm/V. The run bounds its own numerical error at 0.73 pm/V in an entry of d.", "The remaining notes are on the crystal's structure and ground state.", "In r²SCAN, a gap as narrow as this crystal's is often half the real one, or less."]}, "run_times": {"this_property": ["r²SCAN DFPT Raman tensors and χ⁽²⁾ with their ground state (7 atoms, 5×5×5 k-mesh, 10×10×10 k-mesh for the density and further k-points of its own for the field's response): 3.5 min on 16 vCPUs (Intel Xeon)."]}}